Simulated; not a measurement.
{"formula": "IrB", "space_group": "P6_3/mmc", "property": "optical response and colour of a metal", "method": {"name": "r²SCAN", "program": "dft", "known_error": "In our tests on 21 metals, its reflectance near 633 nm missed the measured one by 4 percentage points in the median, but by 19 to 28 in copper, TiN and AuAl₂, and in an earlier test by 38 in VN."}, "notes": ["The spectrum is that of independent particles, without local fields or spin–orbit coupling. The free electrons' damping isn't calculated, but taken as 0.1 eV. The transitions between bands are smeared by 0.1 eV, and their lifetimes, which would smooth peaks and dips, are left out.", "A reflectance is a flat surface's at normal incidence, and the colour is that of its mirror reflection in daylight. They and ε are means over polarisations. The film is free-standing and has that mean ε, and the sunlight is AM1.5G. The sphere is far smaller than the wavelength, and a value for a range is a mean over photon energy. The dip is the lowest clear local minimum from 390 to 750 nm, and its place is only rough.", "The lowest plasmon is taken as the first energy at which ε₁ rises through zero with an ε₂ under 2, or under 5 if that zero is sharp. The strongest peak of energy loss can lie far higher. Over 8 eV ε₁ often grazes zero, so the plasmon can be many eV wide, and another zero could have counted. Its energy hasn't been tested against measurement."], "structure": {"cell": {"a": 3.481, "c": 3.969}, "sites": [["Ir", "2c", "1/3", "2/3", 0.25], ["B", "2a", 0, 0, 0]], "relaxed_in": "r²SCAN", "starting_structure": "a calculated one from the Alexandria database"}, "values": {"unscreened_plasma_energy_of_free_electrons_eV": 4.79, "least_unscreened_plasma_energy_over_polarisations_eV": 4.58, "polarisation_of_plasmon_and_onset": "along c", "lowest_plasmon_eV": 23.63, "interband_onset_eV": null, "reflectance_percent": {"450 nm": 45, "550 nm": 45, "633 nm": 44, "650 nm": 45}, "permittivity_at_633_nm": {"ε1": 7.7, "ε2": 14}, "dip_in_reflectance": {"wavelength_nm": 600, "reflectance_percent": 43}, "interband_ε2": {"0.5 eV": 11, "0.75 eV": 29, "1 eV": 32, "1.25 eV": 27, "1.5 eV": 20, "2 eV": 14, "3 eV": 20, "5 eV": 14}, "colour_CIELAB": {"L*": 72, "a*": 0, "b*": -1, "C*": 1}, "sunlight_absorbed_by_an_opaque_piece_percent": 48, "daylight_through_a_10_nm_film_percent": 28, "width_of_hyperbolic_range_eV": 0.0, "absorption_of_a_small_sphere_in_water_um2_per_um3": {"400 to 700 nm": 10, "700 to 1350 nm": 5.6}, "mean_interband_ε2_from_800_to_2500_nm": 26}, "ground_state": {"method": "r²SCAN", "program": "dft", "energy_above_hull_meV_per_atom": 36, "magnetic_order": "none"}, "notes_on_the_results": {"notes": ["The free electrons' plasma energy is 4.79 eV (4.6 across c and 5.2 along c). The plasmon is given for light polarised along c, where the crystal conducts best. That polarisation's ε₁ first rises through zero at 1.85 eV, but with an ε₂ of 14 that is too damped to count as a plasmon. The lowest zero that is sharp, or has little loss, is the plasmon at 23.63 eV.", "Up to 8 eV, the mean ε₂ of the transitions between bands has local peaks of 34 at 0.9 eV, 22 at 3.2 eV and 21 at 4.1 eV. For light polarised along c, the ε₂ of the transitions between bands is already over 1 at 0.3 eV, the lowest energy that is looked at, so no onset is given. A clear window, in which it stays under 1 just above the plasmon, is looked for only where the plasmon lies under 5 eV.", "The absorption of a small sphere of it in water has no strong, clear peak between 0.5 and 5 eV, but rises to 31 μm² per μm³ by 5 eV. The sphere's plasmon needs ε₁ near −3.5 and a small ε₂.", "From 4.20 eV to 5.89 eV, ε₁ is negative for one polarisation and positive for another, and that is the widest of several such stretches. But to count as hyperbolic it has to be larger in size than ε₂ in both, and no such range is 0.05 eV wide. Within that stretch it comes nearest at 4.92 eV, where ε is −9.4 + 15i across c and 10 + 16i along c.", "The remaining notes are on the crystal's structure and ground state.", "The crystal lies 36 meV per atom above another structure of this formula, one built by analogy with a form of CoB, in space group Cmcm."]}, "run_times": {"this_property": ["r²SCAN single point with independent-particle optics (4 atoms, 1,617 k-points, 46 bands, k·p interpolation between the k-points): 26 s on 4 vCPUs (AMD EPYC)."]}}